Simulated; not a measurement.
{"formula": "Bi2O(SO4)2", "space_group": "P-1", "property": "elastic stiffness", "method": {"name": "r²SCAN, from the stresses under strains of about 1% with the atoms relaxed, at 0 K", "program": "dft", "known_error": "In our tests of r²SCAN on semiconductors and insulators without moments, the bulk modulus was typically 6% from the measured one (167 crystals), and the shear modulus 4%, mostly too high (57)."}, "notes": ["The constants are the independent ones, in Voigt's notation, with x along a and y in the plane of a and b.", "The first three moduli are a polycrystal's, as Hill's means of Reuss's and Voigt's bounds, and they give the sound speeds and the Debye temperature. The hydrostatic bulk modulus is a single crystal's, in the limit of zero pressure. The minimum conductivity is Cahill's estimate of what vibrations alone would carry in the same solid fully disordered, at high temperature, and isn't the crystal's.", "An elastically stable crystal can still have unstable vibrations.", "The values leave out spin–orbit coupling.", "The remaining notes are on the crystal's structure and ground state.", "With spin–orbit coupling a gap in r²SCAN is usually too narrow, so it needn't be nearer the real one than the gap without."], "caution": "The crystal's structure or ground state is in some doubt; see the notes after the results.", "values": {"bulk_modulus_GPa": 43.2, "shear_modulus_GPa": 26.2, "young_modulus_GPa": 65.4, "poisson_ratio": 0.25, "elastically_stable": true, "elastic_constants_GPa": {"C11": 121, "C12": 19.0, "C13": 16.0, "C22": 81.5, "C23": 22.9, "C33": 81.1, "C44": 21.6, "C55": 22.2, "C66": 19.3, "C14": -3.5, "C15": 0.1, "C16": -5.6, "C24": -1.5, "C25": -1.7, "C26": -4.4, "C34": -4.3, "C35": -2.8, "C36": -3.3, "C45": -0.7, "C46": 0.2, "C56": 0.1}, "density_g_per_cm3": 5.84, "hydrostatic_bulk_modulus_GPa": 41.9, "bulk_modulus_bounds_GPa": [41.9, 44.4], "shear_modulus_bounds_GPa": [24.7, 27.7], "universal_anisotropy_index": 0.66, "bulk_over_shear_modulus": 1.65, "young_moduli_along_x_y_z_GPa": [114, 72.8, 72.7], "linear_compressibilities_along_x_y_z_per_TPa": [6.01, 8.68, 9.15], "longitudinal_sound_speed_km_per_s": 3.66, "transverse_sound_speed_km_per_s": 2.12, "mean_sound_speed_km_per_s": 2.35, "debye_temperature_K": 293, "minimum_lattice_thermal_conductivity_W_per_m_K": 0.77}, "structure": {"cell": {"a": 6.752, "b": 11.268, "c": 14.283, "alpha": 79.68, "beta": 88.19, "gamma": 89.53}, "sites": [["Bi", "2i", 0.1561, 0.0062, 0.3629], ["Bi", "2i", 0.1679, 0.4571, 0.8447], ["Bi", "2i", 0.2242, 0.1359, 0.8696], ["Bi", "2i", 0.2493, 0.3676, 0.6217], ["Bi", "2i", 0.321, 0.2688, 0.0888], ["Bi", "2i", 0.3195, 0.7034, 0.6257], ["S", "2i", 0.1844, 0.8133, 0.8141], ["S", "2i", 0.2005, 0.314, 0.3298], ["S", "2i", 0.2562, 0.6675, 0.401], ["S", "2i", 0.263, 0.9462, 0.1152], ["S", "2i", 0.3176, 0.5728, 0.0793], ["S", "2i", 0.3354, 0.0822, 0.5839], ["O", "2i", 0.0215, 0.7765, 0.8841], ["O", "2i", 0.0411, 0.2915, 0.404], ["O", "2i", 0.0951, 0.5971, 0.3708], ["O", "2i", 0.1068, 0.8897, 0.0689], ["O", "2i", 0.1071, 0.8706, 0.7199], ["O", "2i", 0.1293, 0.3758, 0.2386], ["O", "2i", 0.1633, 0.6255, 0.1334], ["O", "2i", 0.1832, 0.7876, 0.4147], ["O", "2i", 0.1959, 0.0097, 0.5352], ["O", "2i", 0.1947, 0.3043, 0.7694], ["O", "2i", 0.1811, 0.9776, 0.206], ["O", "2i", 0.2153, 0.1269, 0.6594], ["O", "2i", 0.2266, 0.4677, 0.042], ["O", "2i", 0.2326, 0.2783, 0.9486], ["O", "2i", 0.2533, 0.5237, 0.6871], ["O", "2i", 0.2906, 0.1943, 0.3148], ["O", "2i", 0.2959, 0.703, 0.7941], ["O", "2i", 0.3245, 0.06, 0.0509], ["O", "2i", 0.3233, 0.8918, 0.8497], ["O", "2i", 0.327, 0.6018, 0.4952], ["O", "2i", 0.3646, 0.3808, 0.3634], ["O", "2i", 0.3842, 0.6607, 0.9955], ["O", "2i", 0.4159, 0.1832, 0.5157], ["O", "2i", 0.4225, 0.6781, 0.3308], ["O", "2i", 0.4301, 0.8624, 0.135], ["O", "2i", 0.4826, 0.5243, 0.1399], ["O", "2i", 0.4943, 1.0007, 0.6275]], "relaxed_in": "r²SCAN", "starting_structure": "a measured one from the Crystallography Open Database"}, "ground_state": {"method": "r²SCAN", "program": "dft", "energy_above_hull_meV_per_atom": 0, "magnetic_order": "none"}, "notes_on_the_results": {"notes": ["The remaining notes are on the crystal's structure and ground state.", "The ground state's band edges weren't searched for again with spin–orbit coupling, so its gap with that may be too wide.", "Without spin–orbit coupling, a wide gap in r²SCAN of an oxide of Bi is typically within about 10% of the measured edge of absorption."]}, "run_times": {"this_property": ["r²SCAN relaxation in a fixed cell for the elastic constants, 13 runs (78 atoms, 20 k-points): from 2.2 min (5 steps) to 4.1 min (10 steps) on 16 vCPUs (AMD EPYC), summing to 39 min."]}}